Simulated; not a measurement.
{"reaction": "Ti(NEt2)4 + SiH4 → TiH(NEt2)3 + SiH3(NEt2)", "what": "Exchange of NEt2 in tetrakis(diethylamido)titanium with SiH4, giving the hydride and SiH3–NEt2, in the gas", "ligands": {"NEt2": "diethylamido"}, "about": "Each species is calculated as one uncharged molecule in vacuum, in its lowest form found, whatever its form in a real solid, liquid or vapour. Molecules are chosen to fill series, and some have never been made.", "series": ["Exchange of X in TiX4 with SiH4, giving the hydride and SiH3–X, in the gas", "Exchange of NEt2 in Ti(NEt2)4 with a co-reactant, in the gas"], "method": {"program": "The DFT code, in Gaussian basis sets, with all electrons and scalar relativity (X2C).", "structures": "Shapes, conformers and spins were searched with the learned potential OrbMol-v2. The lowest few of each spin were then relaxed in PBE0-D3(BJ), which also gave the harmonic vibrations. That used x2c-TZVPPall on C and H, and the energies' basis on other atoms.", "energies": "Single points on those structures, each with a search for lower electronic states, in x2c-TZVPPall (quadruple zeta from K on) with added diffuse functions, and with no counterpoise correction. Open shells are unrestricted, and so is a singlet where that lowers it. Each species has the spin that is lowest in ωB97M-V, which is the main method. ωB97M(2) is a double hybrid.", "thermal_terms": "An ideal gas at 1 bar, of rigid rotors with PBE0-D3(BJ)'s unscaled harmonic vibrations. The entropy of modes under about 100 cm⁻¹ is damped by Grimme's formula. Only one conformer counts, so entropies and free energies of floppy molecules are rough. All the methods share these terms, and the spin–orbit shift.", "charges_and_bond_orders": "Intrinsic charges and spin populations come from the DFT code's own form of intrinsic atomic orbitals, and bond orders are Wiberg–Mayer indices in similar orbitals.", "spin_orbit_coupling": "Only degenerate radicals' first-order lowering is counted, from their PBE0 orbitals, or for a free atom from the DFT code's built-in PBE atom."}, "check_against_measurements": "This reaction counts as unchecked, as the check had too few cases like it. On 30 measured exchange enthalpies (nearly all the mean, per ligand, of replacing all of a centre's halides, methyls or hydrides with HF or water), ωB97M-V is off by a mean of 5 kJ/mol (11%), and passes the marks that were set beforehand.", "check_of_the_search": "Of 139 random reactions that were searched again, with 2.5 times the effort and other random starts, 0 of 263 species and 2 of 32 saddles came out over 4 kJ/mol lower. The largest fall in a barrier was 41 kJ/mol (13%). The reaction enthalpies moved by a mean of 0.1 kJ/mol (0.04%). That leaves out 1 whose repeat hadn't ended.", "products_less_reactants": {"enthalpy_at_298_K_kJ_per_mol": {"ωB97M-V": 43.5, "PBE0-D3(BJ)": 48.7, "r²SCAN-D4": 53.1, "ωB97M(2)": 48.8}, "agreement": "The 4 values agree on its sign. They span 10 kJ/mol, or 22% of ωB97M-V's.", "its_parts_kJ_per_mol": {"ωB97M-V electronic energy": 44.9, "spin–orbit shift": 0.0, "PBE0-D3(BJ) zero-point energy": 0.8, "heating to 298 K": -2.2}, "PBE0-D3(BJ)_entropy_at_298_K_J_per_mol_K": 51, "ωB97M-V_Gibbs_energy_at_1_bar_kJ_per_mol": {"298 K": 28, "500 K": 18, "700 K": 8}, "D3(BJ)_dispersion's_part_of_PBE0's_value_kJ_per_mol": 26.2}, "barrier": {"path": "One step, in the reactant's spin, in which one molecule of silane passes a hydrogen to the centre and takes the ligand, through a four-membered ring. No other mechanism was searched, and one may be faster.", "no_result": "In 32 tries the learned potential OrbMol-v2 found no saddle point that joins these reactants and products. That doesn't show that there is none."}, "species": [{"species": "Ti(NEt2)4", "name": "tetrakis(diethylamido)titanium", "formula": "C16H40N4Ti", "spin": "singlet", "starts_relaxed": {"by the learned potential": 104, "by DFT, until clearly higher": 2}, "in_PBE0-D3(BJ)": {"bonds_to_the_centre": [{"ligand": "NEt2", "count": 2, "distances_Å": {"Ti–N": 1.918}, "bond_order": 0.95, "relaxed_force_constant_N_per_m": 285, "ligand's_intrinsic_charge_e": -0.34}, {"ligand": "NEt2", "count": 2, "distances_Å": {"Ti–N": 1.902}, "bond_order": 0.95, "relaxed_force_constant_N_per_m": 295, "ligand's_intrinsic_charge_e": -0.32}], "angles_degrees": {"N–Ti–N": [107, 108, 109, 112]}, "centre's_charge_e": {"intrinsic": 1.32, "Bader": 2.12}, "dipole_moment_D": 0.37, "highest_filled_level_eV": -5.61, "orbital_gap_eV": 5.08, "zero_point_energy_kJ_per_mol": 1457.2, "entropy_at_298_K_J_per_mol_K": 799, "strongest_harmonic_infrared_bands_[cm⁻¹,km/mol]": [[905, 214], [1038, 190], [1225, 176], [3046, 206], [3122, 323]], "atoms_Å": "Ti 0.000 0.000 0.000; C 2.257 0.825 2.154; C 1.518 -0.439 2.549; N 0.357 -0.738 1.734; C -0.447 -1.796 2.317; C -1.344 -1.332 3.457; H 2.619 0.772 1.126; H 1.613 1.701 2.236; H 3.118 0.973 2.809; H 2.218 -1.291 2.529; H 1.211 -0.339 3.599; H 0.211 -2.602 2.679; H -1.067 -2.243 1.537; H -1.913 -2.169 3.868; H -0.770 -0.889 4.272; H -2.053 -0.580 3.102; C 3.493 -1.555 -0.693; C 2.094 -1.367 -1.260; N 1.543 -0.033 -1.111; C 2.240 1.026 -1.799; C 2.138 0.950 -3.316; H 3.515 -1.311 0.370; H 4.226 -0.925 -1.201; H 3.812 -2.592 -0.813; H 2.085 -1.677 -2.315; H 1.420 -2.070 -0.751; H 3.300 1.050 -1.509; H 1.821 1.975 -1.460; H 1.092 0.961 -3.630; H 2.597 0.040 -3.708; H 2.645 1.800 -3.778; C -3.744 -0.296 -1.064; C -2.673 -0.984 -0.229; N -1.363 -1.038 -0.843; C -1.265 -1.848 -2.036; C -1.378 -3.345 -1.777; H -3.439 0.722 -1.310; H -4.685 -0.250 -0.512; H -3.937 -0.828 -1.997; H -3.017 -1.993 0.043; H -2.582 -0.449 0.723; H -0.304 -1.640 -2.509; H -2.027 -1.552 -2.771; H -1.262 -3.906 -2.707; H -2.348 -3.612 -1.352; H -0.605 -3.672 -1.079; C -0.343 3.837 -1.093; C -0.983 2.463 -0.958; N -0.657 1.768 0.272; C -1.049 2.433 1.493; C -2.547 2.670 1.629; H -0.740 4.536 -0.354; H 0.738 3.783 -0.950; H -0.540 4.255 -2.082; H -0.658 1.837 -1.799; H -2.070 2.568 -1.083; H -0.527 3.396 1.596; H -0.713 1.813 2.326; H -2.927 3.341 0.857; H -3.098 1.730 1.556; H -2.772 3.123 2.597"}}, {"species": "SiH4", "name": "silane", "formula": "H4Si", "smiles": "[SiH4]", "spin": "singlet"}, {"species": "TiH(NEt2)3", "name": "tris(diethylamido)hydridotitanium", "formula": "C12H31N3Ti", "spin": "singlet", "starts_relaxed": {"by the learned potential": 56, "by DFT, until clearly higher": 2}, "in_PBE0-D3(BJ)": {"bonds_to_the_centre": [{"ligand": "H", "count": 1, "distances_Å": {"Ti–H": 1.747}, "bond_order": 0.76, "relaxed_force_constant_N_per_m": 148, "ligand's_intrinsic_charge_e": -0.4}, {"ligand": "NEt2", "count": 3, "distances_Å": {"Ti–N": 1.877}, "bond_order": 1.03, "relaxed_force_constant_N_per_m": 323, "ligand's_intrinsic_charge_e": -0.27}], "angles_degrees": {"H–Ti–N": [109], "N–Ti–N": [110]}, "centre's_charge_e": {"intrinsic": 1.2, "Bader": 2.03}, "dipole_moment_D": 2.05, "highest_filled_level_eV": -6.22, "orbital_gap_eV": 5.79, "zero_point_energy_kJ_per_mol": 1108.0, "entropy_at_298_K_J_per_mol_K": 666, "strongest_harmonic_infrared_bands_[cm⁻¹,km/mol]": [[642, 246], [1039, 209], [1621, 363], [3009, 256], [3123, 259]], "atoms_Å": "Ti 0.000 0.000 0.000; H 0.108 -1.565 0.769; C 1.996 3.398 -0.059; C 1.634 2.368 1.002; N 1.494 1.032 0.475; C 2.719 0.332 0.135; C 3.553 -0.089 1.334; H 1.228 3.427 -0.834; H 2.949 3.167 -0.537; H 2.079 4.394 0.382; H 2.383 2.391 1.804; H 0.684 2.651 1.462; H 3.330 0.930 -0.555; H 2.446 -0.574 -0.427; H 2.970 -0.741 1.986; H 3.883 0.772 1.917; H 4.445 -0.629 1.009; C -0.692 -2.428 -2.837; C -1.134 -1.101 -2.242; N -0.044 -0.222 -1.864; C 0.713 0.374 -2.938; C -0.028 1.502 -3.642; H -0.123 -2.286 -3.758; H -1.558 -3.048 -3.077; H -0.065 -2.967 -2.126; H -1.728 -1.312 -1.339; H -1.824 -0.592 -2.931; H 1.005 -0.387 -3.673; H 1.642 0.767 -2.519; H 0.586 1.929 -4.438; H -0.273 2.294 -2.932; H -0.959 1.154 -4.093; C -2.521 3.024 -0.182; C -2.644 1.508 -0.147; N -1.567 0.864 0.566; C -1.597 0.953 2.014; C -2.695 0.130 2.669; H -2.533 3.453 0.822; H -1.585 3.317 -0.662; H -3.349 3.467 -0.740; H -2.645 1.128 -1.172; H -3.614 1.229 0.284; H -1.671 2.001 2.339; H -0.628 0.596 2.396; H -3.687 0.459 2.354; H -2.583 -0.922 2.405; H -2.647 0.224 3.756"}}, {"species": "SiH3(NEt2)", "name": "(diethylamino)silane", "formula": "C4H13NSi", "spin": "singlet", "starts_relaxed": {"by the learned potential": 32, "by DFT, until clearly higher": 3}, "in_PBE0-D3(BJ)": {"bonds_to_the_centre": [{"ligand": "H", "count": 2, "distances_Å": {"Si–H": 1.486}, "bond_order": 0.94, "relaxed_force_constant_N_per_m": 279, "ligand's_intrinsic_charge_e": -0.14}, {"ligand": "H", "count": 1, "distances_Å": {"Si–H": 1.497}, "bond_order": 0.89, "relaxed_force_constant_N_per_m": 264, "ligand's_intrinsic_charge_e": -0.17}, {"ligand": "NEt2", "count": 1, "distances_Å": {"Si–N": 1.716}, "bond_order": 0.9, "relaxed_force_constant_N_per_m": 422, "ligand's_intrinsic_charge_e": -0.33}], "angles_degrees": {"H–Si–H": [107, 111], "H–Si–N": [108, 116]}, "centre's_charge_e": {"intrinsic": 0.78, "Bader": 2.83}, "dipole_moment_D": 1.19, "highest_filled_level_eV": -6.34, "orbital_gap_eV": 6.12, "zero_point_energy_kJ_per_mol": 431.2, "entropy_at_298_K_J_per_mol_K": 389, "strongest_harmonic_infrared_bands_[cm⁻¹,km/mol]": [[972, 349], [1232, 136], [2149, 175], [2213, 217], [3125, 86]], "atoms_Å": "Si 0.000 0.000 0.000; H 1.128 -0.502 -0.828; H -1.266 -0.701 -0.338; H -0.195 1.442 -0.351; C 2.005 1.199 2.777; C 1.722 -0.152 2.136; N 0.367 -0.321 1.645; C -0.693 -0.312 2.636; C -0.598 -1.451 3.636; H 1.388 1.362 3.662; H 1.808 2.013 2.076; H 3.050 1.262 3.088; H 2.402 -0.301 1.293; H 1.956 -0.949 2.850; H -0.728 0.644 3.178; H -1.646 -0.389 2.105; H -1.461 -1.437 4.306; H -0.575 -2.414 3.122; H 0.296 -1.376 4.257"}}], "run_times": ["search over shapes, conformers and spins, with the learned potential OrbMol-v2, 4 runs (5 to 61 atoms): 10 to 3,073 s each on 4 vCPUs (AMD EPYC).", "PBE0-D3(BJ) relaxations and vibrations, in the DFT code (61 atoms): 1,151 s on 32 vCPUs (AMD EPYC).", "single points in four functionals, with PBE0's charges and bond orders, in the DFT code (61 atoms): 461 s on 32 vCPUs (AMD EPYC).", "PBE0-D3(BJ) relaxations and vibrations, in the DFT code (5 atoms): 10 s on 4 vCPUs (AMD EPYC).", "single points in four functionals, with PBE0's charges and bond orders, in the DFT code (5 atoms): 12 s on 4 vCPUs (AMD EPYC).", "PBE0-D3(BJ) relaxations and vibrations, in the DFT code (47 atoms): 1,120 s on 16 vCPUs (AMD EPYC).", "single points in four functionals, with PBE0's charges and bond orders, in the DFT code (47 atoms): 452 s on 16 vCPUs (AMD EPYC).", "PBE0-D3(BJ) relaxations and vibrations, in the DFT code (19 atoms): 48 s on 8 vCPUs (AMD EPYC).", "single points in four functionals, with PBE0's charges and bond orders, in the DFT code (19 atoms): 47 s on 8 vCPUs (AMD EPYC).", "search for the saddle point, with the learned potential OrbMol-v2 (66 atoms): 7,068 s on 4 vCPUs (AMD EPYC)."]}